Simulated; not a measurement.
{"formula": "Mg2HgCdSe4", "space_group": "I-42m", "property": "point defect", "of": {"defect": "Se vacancy"}, "method": {"name": "HSE06 supercell at one k-point, with the atoms held where r²SCAN+rVV10 left them after a search in PBEsol, and corrected for its size", "program": "VASP 6.6.1, with our DFT code for the band gap and the permittivities, and pydefect 0.10.1 for the correction", "known_error": "Seven anion vacancies' levels were 0.5 eV from measured ones on average."}, "notes": ["Charges from +2 to 0 were calculated, in a supercell of 48 atoms whose images lie 11.3 Å apart. There, at one mean-value k-point, away from Γ, VASP relaxed eight defect structures with PBEsol, and then, with r²SCAN+rVV10, the best at each charge that the defect held. A relaxation stops, often at its first step in the second functional, once it is predicted to gain under 4 meV more in the first or 8 meV in the second, and that gain is counted. One that runs out of steps may have up to 50 meV left. The size correction (after Kumagai and Oba) uses a static permittivity of 9.5 to 10.3 by axis.", "Only the nearest neighbours are listed, so longer bonds may be left out.", "The remaining notes are on the crystal's structure and ground state.", "The gap in r²SCAN+rVV10 is typically 20 to 30% too narrow, by our tests.", "With spin–orbit coupling a gap in r²SCAN+rVV10 is usually too narrow, so it needn't be nearer the real one than the gap without."], "caution": "Some of these results are doubtful; see the notes after them.", "values": {"host_band_gap_eV": 1.98, "stable_charges": [2, 0], "further_charges_may_be_stable": true, "transition_levels": [{"charges": "+2/0", "above_valence_band_eV": 1.17, "below_conduction_band_eV": 0.81}]}, "structure": {"cell": {"a": 6.047, "c": 11.946}, "sites": [["Mg", "4d", 0, 0.5, 0.25], ["Hg", "2a", 0, 0, 0], ["Cd", "2b", 0, 0, 0.5], ["Se", "8i", 0.2481, 0.2481, 0.3686]], "relaxed_in": "r²SCAN+rVV10", "starting_structure": "a calculated one from the Alexandria database"}, "ground_state": {"method": "r²SCAN+rVV10", "program": "our DFT code", "energy_above_hull_meV_per_atom": 26, "magnetic_order": "none"}, "notes_on_the_results": {"notes": ["VASP then ran HSE06 on four of the defect's structures and on the perfect cell, with the atoms held. Those are the states that were stable in r²SCAN or might become so, and the hybrid hasn't tested any other charge. The valence-band top is the perfect cell's highest level, moved by r²SCAN's step from its k-point to the true top, and the gap of 2.0 eV is HSE06's by our DFT code. These values leave out spin–orbit coupling, which narrows the ground state's gap by 0.11 eV.", "As the Fermi level rises through the gap, the defect's charge goes from +2 to 0. (+2/0) lies 1.17 eV above the valence-band top and 0.81 eV below the conduction-band bottom. It takes more than one electron at once (negative U), and there the charge +1 lies 0.55 eV higher. No negative state was found to be stable in the gap.", "Counting from the valence-band top, the study from r²SCAN+rVV10's energies, in the same gap, has (+2/0) at 0.91 eV.", "At a charge of +2, its 2 nearest Mg (at first 2.56 Å away) move about 0.6 Å outwards, its nearest Cd (at first 2.64 Å away) moves about 0.6 Å outwards, and its nearest Hg (at first 2.67 Å away) moves about 0.65 Å outwards. At a charge of 0, one Hg atom nearby moves 1.3 Å towards the site, and then has 1 Cd at 2.97 Å, 3 Se at 3.01 to 3.06 Å and 2 Mg at 3.39 Å.", "No run was made at a negative charge, since the search stops where PBEsol shows no level of the defect's own for more electrons, so such a state isn't ruled out."]}, "run_times": {"this_property": ["Our DFT code, r²SCAN single point, 2 runs (8 atoms): 9 s (75 k-points) and 14 s (200 k-points) on 4 vCPUs (AMD EPYC).", "Our DFT code, r²SCAN single point with band energies, 2 runs (8 atoms, 75 k-points): 8 s (bands at 3 k-points) and 26 s (bands at 49 k-points) on 4 vCPUs (AMD EPYC).", "Our DFT code, HSE06 single point with band energies (8 atoms, 75 k-points, bands at 1 k-point): 48 s on 16 vCPUs (AMD EPYC).", "Our DFT code, r²SCAN single point with band energies (8 atoms, 5×5×5 k-mesh, bands at 4 k-points): 7 s on 4 vCPUs (Intel Xeon 6975P-C).", "Our DFT code, r²SCAN DFPT Γ-point phonons, permittivity and Born charges with their ground state (8 atoms, 75 k-points, 7×7×7 k-mesh for the density and further k-points of its own for the field's response): 2.9 min on 4 vCPUs (Intel Xeon Platinum 8488C).", "pydefect, finite-size charge corrections, 13 runs: 2 to 3 s each on 4 vCPUs, summing to 30 s.", "Its runs, timed or not, include those on the perfect crystal, and the semilocal search for the defect's structures."]}}